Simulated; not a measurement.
{"formula": "KMoO(PO4)Cl", "space_group": "P4/nmm", "property": "altermagnetism and spin splitting", "method": {"name": "r²SCAN+U (U = 2.7 eV on Mo)", "program": "dft", "known_error": "Its classing of a given order agreed with a second analysis for all 137 antiferromagnets in our tests, so it is as sure as the calculated order and structure."}, "notes": ["In the calculated order, spins are opposed in half of the Mo–Mo pairs at 4.77 Å and in all at 6.46 Å. The real crystal's pattern can be another.", "The remaining notes are on the crystal's structure and ground state.", "The gap in r²SCAN+U may be too narrow, but a U on Mo or W can also open a gap in a crystal that is really a metal.", "r²SCAN+U can choose the wrong magnetic order, or give one to a crystal that really has none.", "A U can give moments to a compound with one d electron that really has none, as it does the metal SrVO₃, and VO₂, whose ions really pair."], "values": {"is_altermagnet": false, "largest_spin_moment_within_a_sphere_μB": 0.42}, "measured": ["Measured on KMoPClO5 (C2/m): ordered moment 0.54 μB (for Mo, 1.5 K, neutron powder diffraction)."], "structure": {"origin_choice": 2, "cell": {"a": 6.464, "c": 7.342}, "sites": [["K", "2a", 0.75, 0.25, 0], ["Mo", "2c", 0.25, 0.25, 0.4073], ["P", "2b", 0.75, 0.25, 0.5], ["O", "2c", 0.25, 0.25, 0.6332], ["O", "8i", 0.25, 0.5625, 0.3716], ["Cl", "2c", 0.25, 0.25, 0.0518]], "relaxed_in": "r²SCAN+U (U = 2.7 eV on Mo)", "starting_structure": "a calculated one from the Materials Project"}, "ground_state": {"method": "r²SCAN+U", "program": "dft", "energy_above_hull_meV_per_atom": 0, "magnetic_order": "antiferromagnetic"}, "notes_on_the_results": {"notes": ["It isn't an altermagnet, since a translation takes one spin's atoms to the other's, which makes the two spins' bands the same at every k-point. None of the orders that were searched is one."]}}